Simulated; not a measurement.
{"formula": "Tl2AgScCl6", "space_group": "R-3", "property": "Bader charges", "method": {"name": "r²SCAN+rVV10, with Bader's analysis of the density", "program": "our DFT code", "known_error": "In our tests on over 100 crystals, our DFT code's and VASP's mean charges of an element differed by 0.01 e in the median, and by about 0.3 e at most, in perchlorates, where our DFT code's match a calculation with all the electrons."}, "notes": ["A Bader charge is not an oxidation state: in a salt it's usually smaller, and in an alloy it also counts how the atoms share the space.", "Our own script averages the atoms' charges, and gives any maximum of the density on a bond between two like atoms of a non-metal or metalloid to those atoms.", "The values leave out spin–orbit coupling.", "The remaining notes are on the crystal's structure and ground state.", "r²SCAN+rVV10 puts Cu's and Ag's filled d levels too high, so such a compound's gap is typically 1 to 2 eV too narrow, and can close.", "With spin–orbit coupling a gap in r²SCAN+rVV10 is usually too narrow, so it needn't be nearer the real one than the gap without."], "values": {"mean_charges_e": {"Tl": 0.79, "Ag": 0.66, "Sc": 2.0, "Cl": -0.71}, "mean_basin_volumes_Å3": {"Tl": 31.3, "Ag": 18.4, "Sc": 9.5, "Cl": 28.5}}, "structure": {"cell": {"a": 7.311, "c": 16.948}, "sites": [["Tl", "6c", 0, 0, 0.2483], ["Ag", "3a", 0, 0, 0], ["Sc", "3b", 0, 0, 0.5], ["Cl", "18f", 0.0204, 0.4452, 0.25]], "relaxed_in": "r²SCAN+rVV10", "starting_structure": "a calculated one from the Open Quantum Materials Database"}, "ground_state": {"method": "r²SCAN+rVV10", "program": "our DFT code", "energy_above_hull_meV_per_atom": 5, "magnetic_order": "none"}, "notes_on_the_results": {"notes": ["The remaining notes are on the crystal's structure and ground state.", "The crystal lies 5 meV per atom above another structure of this formula, one from Alexandria in space group P2_1/c."]}, "run_times": {"this_property": ["Our DFT code, r²SCAN+rVV10 single point with Bader charges (10 atoms, 162 k-points): 17 s on 4 vCPUs (AMD EPYC)."]}}